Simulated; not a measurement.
{"formula": "MgFe4(PO4)4", "space_group": "P-1", "property": "Bader charges", "method": {"name": "r²SCAN+U (U = 2.5 eV on Fe), with Bader's analysis of the density", "program": "our DFT code", "known_error": "In our tests on over 100 crystals, our DFT code's and VASP's mean charges of an element differed by 0.01 e in the median, and by about 0.3 e at most, in perchlorates, where our DFT code's match a calculation with all the electrons."}, "notes": ["Sites are numbered by element in the order of the structure's list, and are given only where an element's atoms differ by 0.05 e or more.", "A Bader charge is not an oxidation state: in a salt it's usually smaller, and in an alloy it also counts how the atoms share the space.", "Our own script averages the atoms' charges, and gives any maximum of the density on a bond between two like atoms of a non-metal or metalloid to those atoms.", "The remaining notes are on the crystal's structure and ground state.", "In our tests on oxides, the gap in r²SCAN with a U missed measured ones by 0.5 eV on average, and was about as often too wide as too narrow.", "r²SCAN+U can choose the wrong magnetic order, or give one to a crystal that really has none."], "values": {"mean_charges_e": {"Mg": 1.78, "Fe": 1.77, "P": 3.86, "O": -1.52}, "charges_of_unlike_sites_e": {"Fe1": 1.99, "Fe2": 1.55, "O1": -1.45, "O2": -1.47, "O3": -1.48, "O4": -1.52, "O5": -1.56, "O6": -1.57, "O7": -1.51, "O8": -1.58}, "mean_basin_volumes_Å3": {"Mg": 5.0, "Fe": 9.0, "P": 2.8, "O": 14.5}}, "structure": {"cell": {"a": 4.813, "b": 5.899, "c": 10.027, "alpha": 89.83, "beta": 92.9, "gamma": 90.48}, "sites": [["Mg", "1a", 0, 0, 0], ["Fe", "2i", 0.0336, 0.2556, 0.2912], ["Fe", "2i", 0.4772, 0.2542, 0.7634], ["P", "2i", 0.0885, 0.7538, 0.4086], ["P", "2i", 0.4084, 0.7525, 0.9023], ["O", "2i", 0.1869, 0.7522, 0.5561], ["O", "2i", 0.2159, 0.5459, 0.3348], ["O", "2i", 0.219, 0.9603, 0.3342], ["O", "2i", 0.2236, 0.2479, 0.605], ["O", "2i", 0.2419, 0.9593, 0.8381], ["O", "2i", 0.2765, 0.2283, 0.1098], ["O", "2i", 0.2718, 0.5558, 0.8231], ["O", "2i", 0.3201, 0.7577, 0.0475]], "relaxed_in": "r²SCAN+U (U = 2.5 eV on Fe)", "starting_structure": "a calculated one from the Materials Project"}, "ground_state": {"method": "r²SCAN+U", "program": "our DFT code", "energy_above_hull_meV_per_atom": 45, "magnetic_order": "antiferromagnetic"}, "run_times": {"this_property": ["Our DFT code, r²SCAN+U single point with Bader charges (25 atoms, 144 k-points, spin-polarised): 2.2 min on 16 vCPUs (Intel Xeon)."]}}